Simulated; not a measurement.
{"formula": "Pd2AuF6", "space_group": "C2/m", "property": "band gap and magnetic moments under pressure", "method": {"name": "r²SCAN+rVV10, from cells of slightly less and more volume with the shape and atoms relaxed, at 0 K", "program": "dft", "known_error": "In our tests of r²SCAN on nine mostly stiff crystals without moments, the gap's dE/d ln V was on average 1.0 eV from the measured one and its dE/dP 7 meV per GPa, though a soft crystal's error per GPa can be many times that, and those tests say nothing of a magnet's slopes."}, "notes": ["Its molecules, chains or layers are only weakly bound to one another, so the modulus, and any slope per GPa, is rough.", "The slopes leave out spin–orbit coupling, which can change them.", "The remaining notes are on the crystal's structure and ground state.", "Without a U, the gap in r²SCAN+rVV10 of a compound with moments on an open d shell can be several times too narrow.", "r²SCAN+rVV10 can choose the wrong magnetic order, or give one to a crystal that really has none."], "caution": "Some of these results are doubtful; see the notes after them.", "values": {"gap_slope_with_pressure_meV_per_GPa": -35.0, "gap_slope_with_log_volume_eV": 1.04, "least_direct_gap_slope_with_log_volume_eV": 0.46, "log_moment_slope_with_log_volume": 0.26, "hydrostatic_bulk_modulus_GPa": 29.6}, "structure": {"cell": {"a": 12.371, "b": 6.84, "c": 3.285, "beta": 97.75}, "sites": [["Pd", "4e", 0.25, 0.25, 0], ["Au", "2c", 0, 0, 0.5], ["F", "4i", 0.2397, 0, 0.3027], ["F", "8j", 0.0939, 0.2313, 0.7862]], "relaxed_in": "r²SCAN+rVV10", "starting_structure": "a calculated one from the Alexandria database"}, "ground_state": {"method": "r²SCAN+rVV10", "program": "dft", "energy_above_hull_meV_per_atom": 150, "band_gap_eV": 0.53, "band_gap_with_spin_orbit_eV": 0.52, "magnetic_order": "antiferromagnetic"}, "notes_on_the_results": {"notes": ["With 2% less and more volume (steps of 0.02 in ln V), and the shape and atoms relaxed, in the same magnetic order, the pressure changes by +0.63 and −0.55 GPa, which is a bulk modulus of 29.6 GPa. Each 1% of volume changes a by 0.36%, b by 0.08% and c by 0.61%, and the angles too.", "The r²SCAN+rVV10 gap changes by −23 meV when squeezed and by +18 meV when stretched, so dE/d ln V is 1.04 eV and dE/dP is −35.0 meV per GPa.", "The least direct gap changes by −11 meV when squeezed and by +7 meV when stretched, so its dE/d ln V is 0.46 eV and its dE/dP is −15.4 meV per GPa.", "The integral of the spin density's size, which is 0.14 μB per atom, changes by −0.54% when squeezed and by +0.49% when stretched, so d ln m/d ln V is 0.26.", "A slope of under 1 eV in the volume is within the method's error, so even its sign is unsure."]}, "run_times": {"this_property": ["r²SCAN+rVV10 relaxation in a fixed cell, 9 runs (18 atoms, 147 k-points, spin-polarised): from 16 s (1 step) to 34 s (3 steps) on 16 vCPUs (AMD EPYC), summing to 4.0 min.", "r²SCAN+rVV10 single point with band energies, 3 runs (18 atoms, 147 k-points, bands at 51 k-points, spin-polarised): 15 to 24 s each on 16 vCPUs, summing to 56 s.", "Together these used 79 vCPU-minutes."]}}